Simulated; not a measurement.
{"formula": "MgCd2S3", "space_group": "Cmc2_1", "property": "infrared spectrum", "method": {"name": "r²SCAN, from the harmonic vibrations at Γ and the Born charges", "program": "dft", "known_error": "In our tests of r²SCAN on 200 measured infrared and Raman lines of 41 crystals, half of the frequencies were within 1.6% and nine in ten within 7%, soft ones worst, but no intensity was compared with a measurement."}, "notes": ["By symmetry, the optical modes are 8A2, seen in Raman spectra alone; and 9A1 + 7B1 + 9B2, seen in both Raman and infrared spectra.", "Only a few kinds of bond are examined in naming a mode's motion, so it may also stretch others.", "The lines are at their harmonic, transverse frequencies. Stability away from Γ wasn't calculated. Intensities are areas, averaged over directions and for a mole of the formula as it's written. A relative one has the largest as 100, and is null where symmetry forbids the line. Brackets give the direction of the field that is absorbed. Only the main shares of the kinetic energy are given.", "The remaining notes are on the crystal's structure and ground state.", "The gap in r²SCAN is typically 20 to 30% too narrow, by our tests."], "caution": "Some of these results are doubtful; see the notes after them.", "values": {"infrared_active_lines": 25, "strongest_line_cm-1": 242, "its_intensity_km_per_mol": 329, "total_intensity_km_per_mol": 1851, "highest_polar_longitudinal_frequency_cm-1": 378, "lines": [{"frequency_cm-1": 49, "symmetry": "A2", "relative_intensity": null, "raman_active": true, "kinetic_energy": "Cd 79%, S 18%"}, {"frequency_cm-1": 50, "symmetry": "A1 (∥ c)", "relative_intensity": 0, "raman_active": true, "kinetic_energy": "Cd 77%, S 19%"}, {"frequency_cm-1": 68, "symmetry": "A2", "relative_intensity": null, "raman_active": true, "kinetic_energy": "Cd 90%"}, {"frequency_cm-1": 68, "symmetry": "B1 (∥ a)", "relative_intensity": 0, "raman_active": true, "kinetic_energy": "Cd 90%"}, {"frequency_cm-1": 79, "symmetry": "B2 (∥ b)", "relative_intensity": 0, "raman_active": true, "kinetic_energy": "Cd 82%"}, {"frequency_cm-1": 87, "symmetry": "A2", "relative_intensity": null, "raman_active": true, "kinetic_energy": "Cd 75%, S 17%"}, {"frequency_cm-1": 87, "symmetry": "A1 (∥ c)", "relative_intensity": 0, "raman_active": true, "kinetic_energy": "Cd 82%"}, {"frequency_cm-1": 93, "symmetry": "B1 (∥ a)", "relative_intensity": 0, "raman_active": true, "kinetic_energy": "Cd 84%"}, {"frequency_cm-1": 95, "symmetry": "B2 (∥ b)", "relative_intensity": 0, "raman_active": true, "kinetic_energy": "Cd 71%, S 17%"}, {"frequency_cm-1": 119, "symmetry": "A1 (∥ c)", "relative_intensity": 5, "raman_active": true, "kinetic_energy": "S 40%, Mg 38%, Cd 22%"}, {"frequency_cm-1": 162, "symmetry": "B2 (∥ b)", "relative_intensity": 9, "raman_active": true, "kinetic_energy": "Cd 44%, S 32%, Mg 24%"}, {"frequency_cm-1": 173, "symmetry": "B1 (∥ a)", "relative_intensity": 18, "raman_active": true, "kinetic_energy": "Cd 38%, S 36%, Mg 26%"}, {"frequency_cm-1": 179, "symmetry": "A2", "relative_intensity": null, "raman_active": true, "kinetic_energy": "S 39%, Mg 31%, Cd 30%"}, {"frequency_cm-1": 189, "symmetry": "A1 (∥ c)", "relative_intensity": 7, "raman_active": true, "kinetic_energy": "S 43%, Mg 30%, Cd 27%"}, {"frequency_cm-1": 216, "symmetry": "B2 (∥ b)", "relative_intensity": 12, "raman_active": true, "kinetic_energy": "S 49%, Mg 33%, Cd 18%"}, {"frequency_cm-1": 242, "symmetry": "A1 (∥ c)", "relative_intensity": 100, "raman_active": true, "kinetic_energy": "S 81%", "motion": "stretches Cd–S"}, {"frequency_cm-1": 251, "symmetry": "A2", "relative_intensity": null, "raman_active": true, "kinetic_energy": "S 87%", "motion": "stretches Cd–S"}, {"frequency_cm-1": 254, "symmetry": "B1 (∥ a)", "relative_intensity": 53, "raman_active": true, "kinetic_energy": "S 88%", "motion": "stretches Cd–S"}, {"frequency_cm-1": 254, "symmetry": "B2 (∥ b)", "relative_intensity": 81, "raman_active": true, "kinetic_energy": "S 82%", "motion": "stretches Cd–S"}, {"frequency_cm-1": 265, "symmetry": "A1 (∥ c)", "relative_intensity": 14, "raman_active": true, "kinetic_energy": "S 89%", "motion": "stretches Cd–S"}, {"frequency_cm-1": 265, "symmetry": "A2", "relative_intensity": null, "raman_active": true, "kinetic_energy": "S 89%", "motion": "stretches Cd–S"}, {"frequency_cm-1": 271, "symmetry": "B2 (∥ b)", "relative_intensity": 0, "raman_active": true, "kinetic_energy": "S 94%", "motion": "stretches Cd–S"}, {"frequency_cm-1": 273, "symmetry": "B1 (∥ a)", "relative_intensity": 6, "raman_active": true, "kinetic_energy": "S 94%", "motion": "stretches Cd–S"}, {"frequency_cm-1": 273, "symmetry": "A2", "relative_intensity": null, "raman_active": true, "kinetic_energy": "S 95%", "motion": "stretches Cd–S"}, {"frequency_cm-1": 275, "symmetry": "B1 (∥ a)", "relative_intensity": 33, "raman_active": true, "kinetic_energy": "S 85%", "motion": "stretches Cd–S"}, {"frequency_cm-1": 280, "symmetry": "A1 (∥ c)", "relative_intensity": 0, "raman_active": true, "kinetic_energy": "S 88%", "motion": "stretches Cd–S"}, {"frequency_cm-1": 294, "symmetry": "B2 (∥ b)", "relative_intensity": 0, "raman_active": true, "kinetic_energy": "S 97%", "motion": "stretches Cd–S"}, {"frequency_cm-1": 332, "symmetry": "B2 (∥ b)", "relative_intensity": 33, "raman_active": true, "kinetic_energy": "Mg 59%, S 41%", "motion": "stretches Mg–S"}, {"frequency_cm-1": 336, "symmetry": "A1 (∥ c)", "relative_intensity": 19, "raman_active": true, "kinetic_energy": "Mg 51%, S 49%", "motion": "stretches Mg–S"}, {"frequency_cm-1": 339, "symmetry": "A2", "relative_intensity": null, "raman_active": true, "kinetic_energy": "Mg 56%, S 44%", "motion": "stretches Mg–S"}, {"frequency_cm-1": 341, "symmetry": "A1 (∥ c)", "relative_intensity": 49, "raman_active": true, "kinetic_energy": "S 50%, Mg 50%", "motion": "stretches Mg–S"}, {"frequency_cm-1": 341, "symmetry": "B1 (∥ a)", "relative_intensity": 73, "raman_active": true, "kinetic_energy": "Mg 51%, S 49%", "motion": "stretches Mg–S"}, {"frequency_cm-1": 341, "symmetry": "B2 (∥ b)", "relative_intensity": 49, "raman_active": true, "kinetic_energy": "Mg 54%, S 46%", "motion": "stretches Mg–S"}]}, "structure": {"cell": {"a": 12.341, "b": 7.125, "c": 6.669}, "sites": [["Mg", "4a", 0, 0.1645, 0], ["Cd", "8b", 0.1652, 0.3313, 0.4989], ["S", "4a", 0, 0.1559, 0.3675], ["S", "8b", 0.1617, 0.3289, 0.8817]], "relaxed_in": "r²SCAN", "starting_structure": "a calculated one from the Alexandria database"}, "ground_state": {"method": "r²SCAN", "program": "dft", "energy_above_hull_meV_per_atom": 8, "magnetic_order": "none"}, "notes_on_the_results": {"notes": ["The second strongest line, at 254 cm⁻¹, is 81% as strong as the strongest, so a small error could make them change places.", "The Born charges, as means over directions and each element's atoms, are 1.93 for Mg, 2.13 for Cd and −2.06 for S."]}, "run_times": {"this_property": ["r²SCAN DFPT Γ-point phonons, permittivity and Born charges with their ground state (12 atoms, 72 k-points, further k-points of its own for the field's response): 56 s on 16 vCPUs (AMD EPYC)."]}}